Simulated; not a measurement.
{"formula": "Ti2Nb8Mo", "space_group": "C2/m", "property": "electric field gradients and quadrupole couplings", "method": {"name": "r²SCAN", "program": "dft", "known_error": "In our tests on 74 crystals, 83 quadrupole couplings of various elements lay typically 10% from the measured ones, and within 25% four times in five, though small ones can be far off."}, "notes": ["The gradients are for atoms at rest. Vzz is the tensor's principal value of largest size. A coupling is the size of eQVzz/h, for the isotope's tabulated quadrupole moment Q (Stone, IAEA, INDC(NDS)-0833, 2021). A site's number counts its element's sites in the structure's order."], "caution": "Some of these results are doubtful; see the notes after them.", "values": {"sites": {"Ti": {"Vzz_1e21_V_per_m2": -0.47, "asymmetry": 0.32, "isotope": "49Ti", "quadrupole_coupling_size_MHz": 2.81, "highest_NQR_line_MHz": 0.596}, "Nb1": {"Vzz_1e21_V_per_m2": -0.81, "asymmetry": 0.89, "Vzz_axis": "along a (along its bonds to Nb and Ti)", "isotope": "93Nb", "quadrupole_coupling_size_MHz": 6.29, "highest_NQR_line_MHz": 0.978}, "Nb2": {"Vzz_1e21_V_per_m2": 1.63, "asymmetry": 0.25, "Vzz_axis": "along b", "isotope": "93Nb", "quadrupole_coupling_size_MHz": 12.6, "highest_NQR_line_MHz": 2.09}, "Nb3": {"Vzz_1e21_V_per_m2": 0.49, "asymmetry": 0.36, "Vzz_axis": "at 57° to its shortest bond (to Nb)", "isotope": "93Nb", "quadrupole_coupling_size_MHz": 3.78, "highest_NQR_line_MHz": 0.623}, "Nb4": {"Vzz_1e21_V_per_m2": 1.55, "asymmetry": 0.37, "Vzz_axis": "towards a neighbouring Nb", "isotope": "93Nb", "quadrupole_coupling_size_MHz": 12.0, "highest_NQR_line_MHz": 1.97}, "Mo": {"Vzz_1e21_V_per_m2": 2.28, "asymmetry": 0.73, "isotope": "95Mo", "quadrupole_coupling_size_MHz": 1.22, "highest_NQR_line_MHz": 0.336}}}, "structure": {"cell": {"a": 15.482, "b": 4.617, "c": 5.41, "beta": 90.3}, "sites": [["Ti", "4i", 0.2739, 0, 0.3636], ["Nb", "4i", 0.0906, 0, 0.4414], ["Nb", "4i", 0.1792, 0, 0.8998], ["Nb", "4i", 0.3588, 0, 0.8278], ["Nb", "4i", 0.4572, 0, 0.2687], ["Mo", "2a", 0, 0, 0]], "relaxed_in": "r²SCAN", "starting_structure": "a calculated one from the Alexandria database"}, "ground_state": {"method": "r²SCAN", "program": "dft", "energy_above_hull_meV_per_atom": 21, "magnetic_order": "none"}, "notes_on_the_results": {"notes": ["At Nb1, a coarser mesh of k-points changes the gradient by 9%.", "At Nb2, a coarser mesh of k-points changes the gradient by 7%.", "At Nb3, a coarser mesh of k-points changes the gradient by 18%.", "By Löwdin's projections, Nb1's d orbitals hold 4.38 electrons, and dxy + dx²−y² − (dxz + dyz)/2 − dz² is 0.00, with z along the axis of Vzz; Nb2's d orbitals hold 4.43 electrons, and dxy + dx²−y² − (dxz + dyz)/2 − dz² is −0.04, with z along the axis of Vzz; Nb4's d orbitals hold 4.34 electrons, and dxy + dx²−y² − (dxz + dyz)/2 − dz² is −0.06, with z along the axis of Vzz. These counts move charge from anions to cations, so they compare only between sites with like neighbours, and to about 0.03 electron. A positive imbalance makes Vzz more positive, but uneven p orbitals, which aren't counted, often outweigh it.", "At Ti and Mo, a coarser mesh of k-points may change the gradient by up to a quarter, or by 0.04 × 10²¹ V/m² where it is small.", "Where the asymmetry is near 1, Vzz's sign and axis say little."]}, "run_times": {"this_property": ["r²SCAN single point with electric field gradients, 2 runs (11 atoms): 15 s (480 k-points) and 23 s (972 k-points) on 16 vCPUs (AMD EPYC).", "r²SCAN single point (11 atoms, 480 k-points): 18 s on 16 vCPUs (AMD EPYC).", "Together these used 15 vCPU-minutes."]}}